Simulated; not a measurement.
{"material": "amorphous SiO₂/largely crystalline HfO₂ with an oxide layer of 50% P and 50% V, at 10.9×10¹⁴ cations/cm²", "family": "thinner and thicker dipole layers between amorphous silica and largely crystalline hafnia", "design": {"dopant": "P", "codopant": "V", "share": 50, "cations": 12}, "added_cations_1e14_per_cm2": {"P": 5.44, "V": 5.44}, "method": "Learned potentials made this structure. NEP89 quenched the two films, and PET-MAD relaxed them, and then, with every mass set to 25 u, melted the middle of the stack at 5000 K, held it at 3200 K for 4.5 ps, cooled it to 1400 K in 9 ps and then to 100 K, and relaxed it. r²SCAN at 500 eV (PAW, Γ point, dipole correction) then relaxed it for up to 12 steps, towards 0.12 eV/Å. Atoms tagged 0 stayed where the potentials put them, and those tagged 2 moved as one body. The undoped stacks' and crystalline oxides' values were calculated beforehand in the DFT code, with the same PAW files. A threshold shift is the vacuum step of a blank, which is the same stack with a layer of HfO₂, less this stack's. In trials with P alone, at eight cations a cell, no chain of bonds joined the silica to the hafnia in 3 of 16 cells. The shift of such a cell is that of two separate faces with the oxide between them, and not of a bonded gate stack. The blank's layer has as many cations as this one. What HSE06 adds to the blank is taken from a blank with eight. No cell was tested for whether bonds still join the silica to the hafnia.", "check_against_measurements": "At this dose the method failed its check. With La, Al and Y, mean shifts from the blank were 0.37 V off, where predicting no shift gives 0.29, though the three came out in the measured order. From the stack with no layer, which wasn't the check's zero, they were 0.20 V off. The measured values were interpolated or scaled from other doses, and the other elements and quantities are unchecked at this one. No measured shift was compared for P. No measured shift was compared for V.", "limits": "There is no silicon channel, gate metal or fixed charge, and the layer was put at the interface by hand. The potentials have no explicit long-range electrostatics. PET-MAD's energies favour large dipoles more than r²SCAN's do, so it probably exaggerates differences between layers. The slab's free faces can set its gap. The melt's height is fixed by an assumed volume for each oxide, which the added thickness mostly repeats.", "note": "This is one small glass. Its step scatters from glass to glass by 0.6 to 1.2 V, depending on the layer, so only the mean of many is a prediction. A state's shares are as the DFT code divides it among the atoms, and another division would give other shares.", "zero_of_the_shifts": "The blank only adds HfO₂ to HfO₂, which should shift nothing, yet its vacuum step lies 0.41 ± 0.05 V from that of the stack with no layer, for an unknown cause. So the zero of these shifts is unsure by about that much, and those from the blank were mostly more negative than the measured ones.", "r2SCAN": {"vacuum_step_hafnia_less_silica_eV": -3.459, "slab_gap_eV": 1.329, "highest_filled_state_shares": {"Si": 0.03, "O": 0.96, "Hf": 0.0, "P": 0.0, "V": 0.0}, "lowest_empty_state_shares": {"Si": 0.0, "O": 0.24, "Hf": 0.02, "P": 0.01, "V": 0.74}, "threshold_shift_V": 1.488, "largest_force_left_eV_per_angstrom": 0.073, "dopants": {"P": {"effective_coordination_number": 3.91, "oxygen_bond_angstrom": 1.535, "share_of_its_oxygens_on_Si": 0.09, "share_of_its_oxygens_on_Hf": 0.35}, "V": {"effective_coordination_number": 3.36, "oxygen_bond_angstrom": 1.697, "share_of_its_oxygens_on_Si": 0.04, "share_of_its_oxygens_on_Hf": 0.13}}, "Si_O_Si_bridges": 47, "oxygens_on_one_Si": 3, "O_O_bonds": 0}, "structure_from_the_learned_potentials": {"cell_angstrom": [10.5, 10.5, 32.0], "elements": "Si O Si O O Si Si O Si O O O O Si O Si O O O O Si O Si O O Si Si Si O O O O Si O O Si O O O Si O O O Si O Si O O O O O O O Si Si O O O O O O O Si Si Si O Si O O Si O O O Hf O O O Hf Hf O Hf O O O O O O O O O O Hf O O O Hf O O O Hf O O O O O Hf O O O Hf O Hf O Hf Hf O Hf O O O O O Hf Hf O Hf Hf O O O Hf O Hf Hf O O Hf O O O Hf O Hf Hf O O P P O O V O O O O O O O O O O O V O P P P O O V V O P O O V O O O O O O V O O O", "tags": "000011000110111111111010000111101010110101001101010011001110000000001100122111212212122122211111112122112221221221221211122211112212211221222111111111111111111111111111111111111111111111", "positions_angstrom": [[4.75, 7.036, 8.671], [2.42, 5.132, 5.925], [0.911, 1.338, 6.19], [9.968, 1.146, 5.421], [7.709, 1.422, 12.066], [7.353, 5.637, 9.365], [4.015, 5.354, 6.303], [6.361, 6.863, 8.881], [9.177, 10.267, 5.854], [10.124, 8.081, 9.734], [4.989, 1.602, 11.821], [8.077, 5.046, 8.024], [2.158, 6.165, 11.853], [3.972, 0.738, 10.942], [6.496, 4.626, 10.35], [9.806, 8.751, 11.188], [3.335, 4.652, 10.128], [9.395, 7.628, 12.275], [4.542, 0.78, 9.414], [1.998, 8.927, 9.469], [1.883, 4.716, 9.402], [4.184, 5.686, 7.912], [2.051, 9.852, 10.827], [8.884, 2.545, 8.136], [4.571, 6.675, 5.515], [6.017, 2.934, 6.278], [1.333, 4.062, 6.519], [6.339, 1.764, 12.911], [0.684, 9.51, 11.645], [7.406, 5.728, 12.591], [3.581, 9.689, 11.467], [9.097, 10.41, 7.494], [1.048, 4.926, 12.052], [2.568, 8.235, 5.534], [2.33, 0.989, 10.674], [8.727, 3.839, 7.163], [8.442, 9.614, 11.092], [7.119, 1.04, 9.642], [7.56, 3.459, 6.073], [8.812, 6.168, 11.929], [10.188, 4.301, 6.526], [6.212, 3.419, 12.841], [1.618, 2.688, 5.684], [0.97, 7.788, 8.887], [1.453, 6.254, 9.029], [8.215, 0.671, 10.752], [4.386, 8.223, 7.611], [1.669, 4.215, 13.407], [6.209, 0.022, 7.53], [9.644, 0.988, 9.982], [0.701, 8.116, 7.352], [10.209, 9.089, 5.334], [0.924, 4.176, 10.611], [3.624, 5.913, 11.118], [6.171, 10.5, 5.9], [0.667, 1.459, 7.79], [8.572, 6.095, 10.322], [4.794, 5.545, 12.158], [4.077, 7.134, 10.139], [5.818, 1.536, 5.439], [7.659, 10.104, 5.324], [1.819, 3.884, 8.04], [4.148, 8.184, 5.988], [5.887, 1.155, 8.64], [1.2, 8.951, 6.048], [4.926, 4.071, 5.886], [9.696, 1.158, 8.38], [5.078, 9.391, 5.399], [10.018, 5.211, 12.444], [6.227, 4.763, 11.987], [1.77, 10.483, 6.06], [5.759, 2.565, 7.849], [3.653, 9.125, 21.7], [4.319, 2.497, 26.252], [0.319, 9.501, 24.663], [6.755, 4.297, 23.044], [0.291, 2.477, 17.744], [5.413, 9.578, 22.572], [6.985, 7.747, 25.149], [1.304, 9.775, 21.018], [4.321, 5.996, 26.25], [3.176, 0.748, 26.673], [9.612, 1.039, 22.215], [5.618, 7.746, 26.621], [5.156, 8.657, 14.864], [0.321, 5.999, 24.663], [5.569, 9.5, 24.665], [0.132, 10.224, 18.091], [0.366, 4.247, 26.618], [8.095, 2.497, 24.86], [8.097, 5.997, 24.858], [2.827, 4.502, 21.046], [6.344, 7.715, 22.915], [0.585, 8.026, 19.347], [6.803, 0.658, 23.0], [5.348, 5.894, 22.543], [6.018, 3.472, 19.099], [1.555, 0.758, 23.057], [8.425, 4.247, 26.671], [0.141, 5.867, 22.51], [5.566, 2.498, 24.664], [3.177, 7.748, 26.672], [1.932, 2.54, 21.076], [1.077, 7.76, 22.799], [0.316, 2.496, 24.66], [9.57, 2.496, 26.248], [3.174, 4.248, 26.676], [4.272, 0.869, 22.708], [5.616, 4.246, 26.62], [9.573, 9.496, 26.251], [4.332, 4.028, 22.316], [9.57, 5.996, 26.248], [0.369, 0.748, 26.62], [7.954, 4.404, 21.231], [1.734, 4.247, 25.147], [2.847, 9.498, 24.861], [2.913, 0.603, 21.192], [5.569, 5.997, 24.664], [9.815, 8.13, 17.195], [1.284, 5.869, 20.858], [1.556, 4.313, 23.016], [8.427, 0.749, 26.675], [4.321, 9.498, 26.25], [6.984, 0.747, 25.15], [8.866, 9.096, 21.821], [0.067, 9.71, 22.565], [7.656, 7.759, 20.662], [0.613, 6.337, 15.055], [2.844, 2.498, 24.862], [2.848, 5.996, 24.861], [5.612, 2.421, 22.526], [5.617, 0.749, 26.622], [1.733, 0.747, 25.146], [2.19, 7.857, 20.843], [3.586, 6.404, 21.747], [8.096, 9.498, 24.867], [1.736, 7.747, 25.147], [4.658, 1.993, 20.552], [8.427, 7.744, 26.675], [0.368, 7.749, 26.619], [6.983, 4.247, 25.147], [9.648, 3.986, 22.232], [7.99, 0.539, 20.932], [0.492, 2.494, 22.53], [4.612, 6.682, 17.394], [8.764, 9.156, 19.325], [5.516, 2.02, 19.232], [8.263, 5.407, 18.32], [7.272, 2.486, 21.332], [7.188, 1.914, 14.527], [3.7, 0.302, 17.604], [6.871, 5.357, 17.696], [8.412, 1.406, 16.703], [2.604, 8.33, 15.962], [8.476, 6.989, 15.145], [4.581, 9.028, 17.492], [8.563, 4.256, 19.281], [3.41, 7.708, 19.274], [5.959, 7.765, 19.25], [9.208, 1.468, 19.586], [9.308, 5.37, 17.159], [6.524, 5.861, 20.933], [9.709, 6.758, 16.067], [3.762, 4.763, 19.297], [4.693, 7.853, 18.486], [8.11, 0.891, 15.241], [5.606, 10.166, 14.976], [4.642, 0.423, 15.84], [9.282, 0.361, 14.551], [9.742, 1.335, 17.972], [3.989, 7.621, 15.779], [8.456, 6.703, 19.08], [10.086, 8.858, 18.569], [3.524, 6.186, 14.902], [8.88, 6.358, 21.741], [5.096, 4.787, 18.109], [1.954, 4.288, 16.105], [6.601, 0.987, 19.295], [3.314, 0.042, 19.299], [6.554, 9.537, 20.966], [4.574, 1.85, 18.035], [5.717, 0.227, 13.566], [1.968, 5.215, 14.853], [4.614, 4.102, 16.81], [2.32, 0.608, 16.958], [7.049, 10.141, 15.597]]}, "structure_after_r2SCAN": {"cell_angstrom": [10.5, 10.5, 32.0], "elements": "Si O Si O O Si Si O Si O O O O Si O Si O O O O Si O Si O O Si Si Si O O O O Si O O Si O O O Si O O O Si O Si O O O O O O O Si Si O O O O O O O Si Si Si O Si O O Si O O O Hf O O O Hf Hf O Hf O O O O O O O O O O Hf O O O Hf O O O Hf O O O O O Hf O O O Hf O Hf O Hf Hf O Hf O O O O O Hf Hf O Hf Hf O O O Hf O Hf Hf O O Hf O O O Hf O Hf Hf O O P P O O V O O O O O O O O O O O V O P P P O O V V O P O O V O O O O O O V O O O", "tags": "000011000110111111111010000111101010110101001101010011001110000000001100122111212212122122211111112122112221221221221211122211112212211221222111111111111111111111111111111111111111111111", "positions_angstrom": [[4.75, 7.036, 8.671], [2.42, 5.132, 5.925], [0.911, 1.338, 6.19], [9.968, 1.146, 5.421], [7.711, 1.43, 12.05], [7.354, 5.641, 9.349], [4.015, 5.354, 6.303], [6.361, 6.863, 8.881], [9.177, 10.267, 5.854], [10.124, 8.074, 9.742], [4.895, 1.605, 11.907], [8.077, 5.046, 8.024], [2.155, 6.119, 11.874], [3.941, 0.73, 10.956], [6.495, 4.629, 10.332], [9.797, 8.749, 11.184], [3.322, 4.632, 10.132], [9.38, 7.629, 12.272], [4.561, 0.789, 9.458], [1.994, 8.922, 9.485], [1.88, 4.719, 9.386], [4.184, 5.686, 7.912], [2.033, 9.847, 10.835], [8.884, 2.545, 8.136], [4.571, 6.675, 5.515], [6.017, 2.934, 6.278], [1.333, 4.062, 6.519], [6.316, 1.755, 12.845], [0.672, 9.503, 11.661], [7.396, 5.731, 12.574], [3.558, 9.685, 11.491], [9.097, 10.41, 7.494], [1.02, 4.897, 12.006], [2.568, 8.235, 5.534], [2.309, 0.98, 10.678], [8.727, 3.839, 7.163], [8.437, 9.616, 11.09], [7.119, 1.04, 9.644], [7.56, 3.459, 6.073], [8.799, 6.172, 11.91], [10.188, 4.301, 6.526], [6.225, 3.412, 12.792], [1.618, 2.688, 5.684], [0.97, 7.788, 8.887], [1.464, 6.261, 9.038], [8.22, 0.67, 10.736], [4.386, 8.223, 7.611], [1.6, 4.103, 13.343], [6.209, 0.022, 7.53], [9.651, 0.988, 9.987], [0.701, 8.116, 7.352], [10.209, 9.089, 5.334], [0.895, 4.166, 10.569], [3.621, 5.893, 11.112], [6.171, 10.5, 5.9], [0.667, 1.459, 7.79], [8.572, 6.098, 10.309], [4.79, 5.529, 12.154], [4.069, 7.12, 10.142], [5.818, 1.536, 5.439], [7.659, 10.104, 5.324], [1.819, 3.884, 8.04], [4.148, 8.184, 5.988], [5.887, 1.155, 8.64], [1.2, 8.951, 6.048], [4.926, 4.071, 5.886], [9.696, 1.158, 8.38], [5.078, 9.391, 5.399], [10.008, 5.219, 12.427], [6.227, 4.765, 11.957], [1.77, 10.483, 6.06], [5.759, 2.565, 7.849], [3.41, 9.098, 21.374], [4.033, 2.466, 25.976], [0.032, 9.47, 24.388], [6.488, 4.266, 22.776], [0.154, 2.497, 17.57], [5.145, 9.563, 22.287], [6.699, 7.716, 24.873], [1.061, 9.765, 20.745], [4.035, 5.965, 25.975], [2.89, 0.717, 26.398], [9.356, 0.992, 22.018], [5.332, 7.715, 26.346], [5.171, 8.482, 14.682], [0.035, 5.968, 24.388], [5.283, 9.469, 24.39], [-0.012, 10.239, 17.944], [0.08, 4.216, 26.343], [7.809, 2.466, 24.584], [7.811, 5.967, 24.583], [2.578, 4.469, 20.738], [6.079, 7.685, 22.617], [0.271, 7.993, 19.167], [6.527, 0.634, 22.752], [5.087, 5.85, 22.257], [5.843, 3.418, 18.82], [1.302, 0.733, 22.792], [8.139, 4.216, 26.396], [-0.113, 5.824, 22.23], [5.28, 2.468, 24.389], [2.891, 7.717, 26.397], [1.702, 2.501, 20.792], [0.832, 7.726, 22.543], [0.03, 2.465, 24.385], [9.284, 2.465, 25.972], [2.888, 4.217, 26.4], [4.004, 0.846, 22.388], [5.33, 4.215, 26.345], [9.287, 9.465, 25.976], [4.082, 3.984, 22.003], [9.284, 5.965, 25.973], [0.083, 0.717, 26.345], [7.707, 4.364, 20.967], [1.448, 4.217, 24.872], [2.561, 9.467, 24.586], [2.676, 0.572, 20.828], [5.283, 5.966, 24.388], [9.57, 8.211, 16.988], [1.027, 5.827, 20.59], [1.297, 4.271, 22.751], [8.141, 0.718, 26.4], [4.035, 9.467, 25.974], [6.698, 0.716, 24.874], [8.622, 9.055, 21.592], [-0.17, 9.682, 22.299], [7.376, 7.744, 20.452], [0.581, 6.265, 15.034], [2.558, 2.467, 24.587], [2.562, 5.965, 24.586], [5.354, 2.381, 22.23], [5.331, 0.718, 26.347], [1.447, 0.716, 24.871], [1.924, 7.823, 20.582], [3.332, 6.365, 21.465], [7.81, 9.467, 24.592], [1.449, 7.716, 24.872], [4.486, 1.897, 20.217], [8.14, 7.714, 26.399], [0.082, 7.718, 26.344], [6.697, 4.216, 24.872], [9.411, 3.951, 21.944], [7.795, 0.51, 20.668], [0.255, 2.453, 22.242], [4.387, 6.597, 17.201], [8.526, 9.237, 19.11], [5.372, 1.952, 18.918], [8.046, 5.464, 18.068], [7.041, 2.45, 21.088], [7.016, 1.857, 14.498], [3.494, 0.259, 17.228], [6.677, 5.33, 17.416], [8.239, 1.41, 16.647], [2.51, 8.287, 15.555], [8.46, 7.004, 14.863], [4.341, 8.94, 17.242], [8.371, 4.332, 19.045], [3.06, 7.654, 18.965], [5.594, 7.727, 19.125], [9.112, 1.529, 19.461], [9.144, 5.47, 16.972], [6.271, 5.806, 20.67], [9.631, 6.812, 15.867], [3.566, 4.676, 19.033], [4.394, 7.787, 18.26], [7.924, 0.825, 15.214], [5.528, 10.014, 14.76], [4.41, 0.236, 15.477], [9.103, 0.274, 14.561], [9.613, 1.357, 17.834], [3.881, 7.532, 15.525], [8.133, 6.778, 18.819], [9.847, 8.893, 18.37], [3.464, 6.032, 14.771], [8.619, 6.325, 21.488], [4.917, 4.738, 17.846], [1.886, 4.128, 16.005], [6.501, 0.969, 19.011], [3.052, 0.03, 18.934], [6.308, 9.549, 20.708], [4.5, 1.722, 17.684], [5.837, 0.029, 13.381], [1.895, 5.084, 14.771], [4.472, 4.02, 16.552], [2.144, 0.679, 16.583], [6.853, 10.117, 15.617]]}, "run_times": ["melt and quench of 2 cells with the learned potential PET-MAD, 64 runs (186 atoms): 2,482 to 6,458 s each on 4 vCPUs (AMD EPYC, Intel Xeon).", "r²SCAN relaxation, 127 runs (186 atoms): 178 to 1,046 s each on 16 vCPUs (AMD EPYC, Intel Xeon).", "HSE06 single point, 4 runs (186 atoms): 775 to 1,343 s each on 16 vCPUs (AMD EPYC, Intel Xeon)."]}